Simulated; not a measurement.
{"fragment": "Al(N(CH3)2)(acac)", "formula": "AlC7H13NO2", "abbreviations": {"acac": "acetylacetonate, C5H7O2"}, "face": "RhAl(110)", "about": "Part of a network of reactions for the thermal atomic layer deposition of RhAl on itself. The slab was cut from the crystal at rev-vdW-DF2's lattice (a = 2.990 Å), and is 6.4 Å thick, with its lowest 50% of atoms held and Al and Rh outermost. In rev-vdW-DF2 it had the lowest surface energy of 8 endings of 5 low-index faces that aren't polar, each in its smallest cell, at chemical potentials midway between those of the film's equilibria with its two neighbouring solids. In rev-vdW-DF2's tests of this slab with Cl, CO and an adatom, a finer k-mesh than the energies' moved an energy of adsorption by up to 0.04 eV (2.3%), a wider cell (where the site was the same) by 0.009 eV (0.5%), and more held layers by 0.06 eV (3.7%), where the percentages are of those energies' mean size.", "method": "Plane-wave PAW DFT. rev-vdW-DF2 made the structures and vibrations, from starts that learned potentials proposed, and r²SCAN+rVV10, optB88-vdW and RPBE are single points on those structures. optB88-vdW is close kin to rev-vdW-DF2, so their agreement shows little, and RPBE has no dispersion, so it binds large fragments too weakly. A star marks what is adsorbed. Each fragment is alone in its cell on a clean face, where a film that grows is crowded and rough. Energies are electronic, with no zero-point energy unless they say so. The slab is Al56Rh56, with its lowest 56 atoms held, in a cell of 1.77 nm² by 25 Å, with a dipole correction. Its k-mesh is 2×2 shifted for structures and 2×2 shifted for energies, which are extrapolated from a Gaussian smearing of 0.2 eV. Each energy had a search for lower electronic states. rev-vdW-DF2's also tested for a magnet, and the other methods have spin only where it found one. Free molecules and solids were relaxed in rev-vdW-DF2 too, in cells and meshes of their own, and each method has one cutoff for them and the slab. Atoms count as bonded within 1.22 times the sum of their covalent radii plus 0.1 Å, and hollows of different stacking aren't told apart. Wavenumbers are with the slab held still, so by the reduced mass the stretch of a bond to one of its atoms is too low, by up to about half where that atom is much the lighter.", "search": "The learned potential PET-MAD relaxed 112 starts, which were made by docking it at random sites. It then tried 96 changes to the lowest. Another learned potential relaxed 144 more starts. DFT relaxed 4 of the proposed structures.", "known_errors": ["Against 9 binding energies of H, O and small molecules on Ru, Rh and Ir, derived from measurements, the mean absolute error was 0.33 eV (29% of the mean size) in rev-vdW-DF2, 0.49 (43%) in r²SCAN+rVV10, 0.33 (29%) in optB88-vdW and 0.29 (25%) in RPBE. In rev-vdW-DF2, all of them were too strong. RPBE's error is mostly that of NH₃ and two alkanes, which it binds too weakly or not at all. In rev-vdW-DF2, 7 differences between them of over 0.2 eV (0.61 on average) were 25% off, and 100% had the right sign. So rev-vdW-DF2 missed our pass mark (0.2 eV and 25%, with differences under 50% off and 85% right in sign). Trends between faces are barely tested. No measured case had a halogen, a precursor or a large ligand, or was on Mo or a compound.", "In all 26 whole reactions that were checked against tabulated enthalpies (of metal halides, carbonyls and RuO₄), all four methods put the way from the gaseous precursor to the film too far uphill, by a mean 1.6 to 1.9 eV a molecule (47% to 57% of the mean size). Their spread doesn't show this error, and how it's shared among the steps is unknown.", "A random 75 early fragments were searched again, about three times as hard and from another seed. In rev-vdW-DF2 that found a state over 0.1 eV lower (3% of a mean formation energy) in 6 of them, by at most 0.8 eV. The larger ones among them had had about 50 to 65 starts on PET-MAD, where later ones have 112."], "formation_energy_eV": {"reaction": "Al(solid) + 7 CH4(g) + 2 H2O(g) + NH3(g) → Al(N(CH3)2)(acac)* + 11 H2(g)", "rev-vdW-DF2": 2.78, "r²SCAN+rVV10": 3.41, "optB88-vdW": 2.28, "RPBE": 5.73, "range": "3.45 eV, 97% of their mean size (1.13 eV without RPBE)", "signs": "agree"}, "in_rev-vdW-DF2": {"bonded": "Al to 1 Al and 1 Rh; N to 1 Al", "bonds_to_the_slab_Å": {"Al1–Rh(s)": [2.39], "Al1–Al(s)": [2.85], "N20–Al(s)": [2.08]}, "own_bonds_Å": {"C2–C6": 1.49, "Al1–O7": 1.84, "C6–O7": 1.3, "C6–C8": 1.4, "C8–C10": 1.41, "C10–C11": 1.49, "Al1–O15": 1.84, "C10–O15": 1.3, "Al1–N20": 1.93, "C16–N20": 1.48, "N20–C21": 1.48}, "bader_charge_e": 0.49, "bader_charges_e": {"Al1": 2.31, "C2": 0.01, "C6": 0.71, "O7": -1.31, "C8": -0.06, "C10": 0.72, "C11": 0.01, "O15": -1.3, "C16": 0.29, "N20": -1.49, "C21": 0.3}, "work_function_eV": {"clean": 5.02, "with_it": 4.06}, "d_band_centre_of_the_bonded_atoms_when_clean_eV": -1.62, "largest_move_of_a_slab_atom_Å": 0.4, "wavenumbers_cm-1": "33 40 51 66 74 91 121 140 154 159 163 177 179 195 249 253 266 284 355 374 379 407 436 504 529 555 612 628 693 792 885 932 933 997 1006 1008 1016 1024 1078 1095 1140 1175 1211 1282 1337 1341 1356 1384 1401 1410 1411 1416 1425 1426 1432 1436 1452 1513 1519 2878 2881 2883 2897 2944 2951 2959 2988 2996 2997 3056 3058 3119", "poses_and_their_eV_above_it_on_the_structures_mesh": [["Al to 1 Al and 1 Rh; N to 1 Al", 0.0], ["Al to 1 Al and 2 Rh; N to 1 Rh", 0.27]], "structure_Å": "Al1 0.00 0.00 2.19; C2 -1.95 3.10 3.92; H3 -2.10 3.62 2.95; H4 -2.88 3.19 4.50; H5 -1.12 3.60 4.43; C6 -1.59 1.68 3.62; O7 -0.38 1.49 3.20; C8 -2.53 0.65 3.77; H9 -3.53 0.91 4.11; C10 -2.22 -0.71 3.61; C11 -3.22 -1.78 3.88; H12 -2.75 -2.63 4.39; H13 -4.09 -1.42 4.45; H14 -3.58 -2.16 2.90; O15 -1.06 -1.12 3.19; C16 2.67 0.46 3.07; H17 2.42 0.59 4.13; H18 3.74 0.18 2.99; H19 2.53 1.42 2.55; N20 1.82 -0.58 2.46; C21 2.00 -1.86 3.19; H22 1.37 -2.65 2.74; H23 1.72 -1.74 4.25; H24 3.05 -2.19 3.13; Al(s) 2.09 -0.76 0.40; Rh(s) -0.36 0.13 -0.17"}, "run_times": ["a search for a fragment's poses with the learned potential PET-MAD (136 atoms): 1,579 s on 16 vCPUs (Intel Xeon).", "relaxations with a learned potential, and not DFT (136 atoms): 35 s on one shared H100.", "rev-vdW-DF2 relaxation of a slab, 5 runs (112 to 136 atoms): 67 to 572 s each on 16 vCPUs (AMD EPYC, Intel Xeon).", "rev-vdW-DF2 single point on a slab, with a search for lower electronic states, 3 runs (112 to 136 atoms): 44 to 496 s each on 16 vCPUs (AMD EPYC).", "r²SCAN+rVV10 single point on a slab, with a search for lower electronic states, 2 runs (112 to 136 atoms): 207 to 359 s each on 16 vCPUs (AMD EPYC, Intel Xeon).", "optB88-vdW single point on a slab, with a search for lower electronic states, 2 runs (112 to 136 atoms): 43 to 58 s each on 16 vCPUs (AMD EPYC).", "RPBE single point on a slab, with a search for lower electronic states, 2 runs (112 to 136 atoms): 45 to 51 s each on 16 vCPUs (AMD EPYC).", "rev-vdW-DF2 force constants of an adsorbate by finite differences in the DFT code, 4 runs (136 atoms): 858 to 932 s each on 16 vCPUs (AMD EPYC)."]}